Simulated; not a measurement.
{"formula": "Lu2MnS4", "space_group": "Fd-3m", "property": "pair of antisites", "of": {"defect": "Lu and Mn on each other's sites", "charge": 0}, "method": {"name": "r²SCAN supercell, relaxed in a fixed cell", "program": "dft", "known_error": "It wasn't checked against measurement; in our tests larger cells changed it by up to 0.52 eV, and may change it by more where the two atoms aren't neighbours or leave their sites."}, "notes": ["Two nearby atoms of unlike elements, from among Lu and Mn, were exchanged in an antiferromagnetic supercell of 84 atoms that repeats every 10.9 Å, and all atoms were relaxed in the fixed cell.", "Only the neutral defect was calculated, though in a crystal with a gap a charged one may cost less.", "The remaining notes are on the crystal's structure and ground state.", "r²SCAN can choose the wrong magnetic order, or give one to a crystal that really has none."], "caution": "The crystal's structure or ground state is in some doubt; see the notes after the results.", "values": {"energy_to_exchange_two_nearby_atoms_eV": 1.05}, "structure": {"origin_choice": 2, "cell": {"a": 10.899}, "sites": [["Lu", "16c", 0, 0, 0], ["Mn", "8b", 0.375, 0.375, 0.375], ["S", "32e", 0.2453, 0.2453, 0.2453]], "relaxed_in": "r²SCAN", "starting_structure": "a measured one from the Crystallography Open Database"}, "ground_state": {"method": "r²SCAN", "program": "dft", "energy_above_hull_meV_per_atom": 0, "magnetic_order": "antiferromagnetic"}, "notes_on_the_results": {"notes": ["The cheapest pair is Lu–Mn (4.52 Å), whose exchange takes 1.05 eV.", "The mean distance to the atoms that were nearest to each site goes from 2.67 to 2.62 Å with Mn on Lu's site (6 S) and from 2.45 to 2.53 Å with Lu on Mn's site (4 S).", "The exchanged atoms' moments: Mn +4.4 μB, against +4.3 on its own site. Each is counted in a sphere whose size follows the atom's shortest bond, so part of a change can come from that. The crystal's gap in r²SCAN is 1.96 eV, and the swap leaves 2.0 electrons in it, about 0.3 eV above the valence band.", "A learned potential (PET-OMat) gave DFT its first guesses, and found no other low minimum by pushing the atoms around this pair, leaving aside any in which it goes back. Also relaxed: another Lu–Mn (4.52 Å), 0.03 eV higher.", "The remaining notes are on the crystal's structure and ground state.", "Without a U, the gap in r²SCAN of a compound with moments on an open d shell can be several times too narrow."]}, "run_times": {"this_property": ["The learned potential PET-OMat, relaxations of a supercell with an antisite pair (84 atoms, 2 defect positions): 56 s on 16 vCPUs (Intel Xeon).", "r²SCAN relaxation in a fixed cell, 3 runs (84 atoms, 6 k-points, spin-polarised, 5 steps): 3.4 to 7.1 min each on 16 vCPUs (Intel Xeon), summing to 15 min.", "r²SCAN single point, 5 runs (spin-polarised): from 33 s (28 atoms, 45 k-points) to 3.2 min (84 atoms, 15 k-points) on 16 vCPUs, summing to 10 min.", "r²SCAN single point (28 atoms, 18 k-points, spin-polarised): 29 s on 4 vCPUs (Intel Xeon).", "Together these used 6.9 vCPU-hours.", "Its runs, timed or not, include those on the perfect crystal."]}}